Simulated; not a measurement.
{"formula": "Ba2SrSiO", "space_group": "P4/mmm", "property": "relaxed structure and formation energy", "method": {"name": "r²SCAN+rVV10", "program": "dft"}, "notes": ["A learned potential took the relaxation's first steps, and DFT finished it. No distortion of lower symmetry was looked for, except any that an order of spins or orbitals brings, so the crystal may be unstable against one.", "The hull is built from a list of measured and predicted phases of these elements, in the same method. Most of those were relaxed by a learned potential and then loosely by DFT, which in a few left the potential's cell as it was.", "Our list of phases has no other structure of this formula, so none was compared."], "caution": "Some of these results are doubtful; see the notes after them.", "values": {"formation_energy_eV_per_atom": -1.422, "energy_above_hull_meV_per_atom": 78, "cohesive_energy_eV_per_atom": 4.23, "band_gap_eV": 0.0, "states_at_fermi_level_per_eV_per_atom": 0.018, "unenhanced_sommerfeld_coefficient_mJ_per_K2_per_mol_of_atoms": 0.04, "density_g_per_cm3": 4.69, "volume_Å3_per_atom": 28.77, "magnetic_order": "none", "dimensions_of_bonding": 3, "is_polar": false, "nearest_neighbours_Å": {"Sr–O": 2.55, "Ba–O": 2.65, "Ba–Si": 3.68}, "neighbours": {"Ba": "2 O at 2.65 Å (180° apart), 4 Sr at 3.68 Å and 4 Si at 3.68 Å", "Sr": "2 O at 2.55 Å (180° apart), 8 Ba at 3.68 Å and 4 Si at 3.75 Å", "Si": "8 Ba at 3.68 Å and 4 Sr at 3.75 Å [cuboctahedron]", "O": "2 Sr at 2.55 Å and 4 Ba at 2.65 Å [OSr₂Ba₄ octahedron]"}, "shortest_distances_of_other_pairs_Å": {"Ba–Ba": 3.75}, "lowest_mixture_of_other_formulas": [{"formula": "Ba2Si", "space_group": "Pnma", "share_of_atoms": 0.6, "formation_energy_eV_per_atom": -0.471, "structure_is_from": "the Materials Project"}, {"formula": "SrO", "space_group": "Fm-3m", "share_of_atoms": 0.4, "formation_energy_eV_per_atom": -3.043, "structure_is_from": "the Materials Project"}], "energy_above_that_mixture_meV_per_atom": 78}, "structure": {"cell": {"a": 5.31, "c": 5.103}, "sites": [["Ba", "2e", 0, 0.5, 0.5], ["Sr", "1a", 0, 0, 0], ["Si", "1c", 0.5, 0.5, 0], ["O", "1b", 0, 0, 0.5]], "relaxed_in": "r²SCAN+rVV10", "before_relaxation": {"source": "a calculated one from the Alexandria database", "space_group": "P4/mmm", "cell": {"a": 5.41, "c": 5.119}, "sites": [["Ba", "2e", 0, 0.5, 0.5], ["Sr", "1a", 0, 0, 0], ["Si", "1c", 0.5, 0.5, 0], ["O", "1b", 0, 0, 0.5]]}}, "notes_on_the_results": {"notes": ["The states at the Fermi level are averaged over about 0.1 eV. The mesh of k-points doesn't resolve so few, so they and the Sommerfeld coefficient are only rough.", "The formation energy is relative to bcc Ba, fcc Sr (ferromagnetic in r²SCAN+rVV10, unlike the real metal; the moments lower that metal by about 8 meV per Sr atom), diamond Si and O₂ molecules.", "No moments survive from a start with parallel spins.", "It has no gap, as the valence and conduction bands overlap, by at least 0.03 eV.", "Its bands, in r²SCAN+rVV10, touch or overlap only slightly, and that functional can close a real gap."], "on_the_method": {"known_error": "On compounds with a large volume per atom in our tests, it missed measured formation enthalpies by 0.06 eV per atom and volumes by 1.7% on average. Its competing phases and elements may have used any of our builds. Put on one zero, their energies agreed within 0.13 meV per atom in nine of ten, but about one magnetic run in fifty ended in another state."}}, "run_times": {"relaxation_and_ground_state": ["The learned potential PET-MAD, first guess at the structure, which DFT may not use (5 atoms): 17 s on 4 vCPUs (AMD EPYC).", "r²SCAN+rVV10 single point, 4 runs (5 atoms): from 7 s (54 k-points, spin-polarised) to 12 s (250 k-points, spin-polarised, light settings) on 4 vCPUs (Intel Xeon), summing to 35 s.", "r²SCAN+rVV10 relaxation (5 atoms, 250 k-points, 4 steps): 10 s on 4 vCPUs (Intel Xeon).", "r²SCAN+rVV10 single point with band energies, 3 runs (5 atoms, 320 k-points): from 8 s (bands at 10 k-points) to 11 s (bands at 168 k-points) on 4 vCPUs (Intel Xeon), summing to 27 s.", "r²SCAN+rVV10 single point with band energies (5 atoms, 320 k-points, bands at 476 k-points): 6 s on 16 vCPUs (AMD EPYC).", "Together these used 7.5 vCPU-minutes."]}}